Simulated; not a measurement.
{"material": "amorphous Si₈₆Al₁₄ oxynitride with 81% N", "family": "silicate glasses and oxynitrides", "design": {"base": "Si", "second": "Al", "second_percent": 14, "third": null, "third_percent": 0, "fourth": null, "fourth_percent": 0, "nitrogen": 81}, "nominal_atomic_percent": {"Al": 5.9, "N": 46.88, "O": 11.0, "Si": 36.23}, "method": "One cell of this glass, which learned potentials quenched from the melt and DFT then relaxed. One cell's values scatter about the glass's. Springs kept the hot anions from pairing. So fast a quench leaves more disorder than a real glass has, and the composition may really crystallise or unmix. VASP then calculated the cells in r²SCAN+rVV10 at one k-point, without spin. A cell counts as relaxed if no force is over 0.15 eV/Å. A learned potential proposes how the ions follow a strain or a field, and directions in which it slides are pinned. That can leave one cell's modulus a fifth too high. The moduli are Voigt's averages, an upper bound. Neighbours are counted within 1.32 times the cation's usual distance to its three nearest anions, and their means are over the cations. The mean bond length averages each kind of bond's median. The formation energy is from the elements' crystals and molecules, whose runs had their own cutoff and k-meshes, with no correction. The electrons' responses are plain r²SCAN's. The spectrum is of independent electrons on a finer mesh, with the empty bands raised by HSE06's shift. Tauc's line is fitted where α is 30,000 to 200,000 per cm, and no gap is given where it ends well below the cells' lowest transitions. The index is at 633 nm, from ε∞ in a finite field, with that spectrum's dispersion.", "check_against_measurements": {"summary": "Against measurements on dense films and bulk glasses of oxides and oxynitrides, this method's mean error, and its root-mean-square error in a change, were: density 1% low and 5% (45 cases); Young's modulus 18% low and 21% (29 cases); index 1% high and 3% (34 cases); dielectric constant κ 3% low and 37% (76 cases); Tauc gap 13% low and 23% (31 cases, and 1 with no value). Over amorphous materials of all sorts, they were 1% high and 2% for 50 bond lengths, and 1% high and 13% for 53 coordination numbers. No formation energy or thermal conductivity was compared.", "properties": {"density": {"bar": "met", "least_change_taken_as_resolved": "12%"}, "Young's modulus": {"bar": "missed, with an error in a change of 21% (23% among films), against a bar of 11% and 64% for predicting no change", "least_change_taken_as_resolved": "26%"}, "refractive index": {"bar": "missed, with an error in a change of 4.1% among films, against a bar of 3.5% and 19% for predicting no change", "least_change_taken_as_resolved": "7%"}, "dielectric constant κ": {"bar": "missed, with an error in a change of 37% (45% among films), against a bar of 15% and 90% for predicting no change", "least_change_taken_as_resolved": "57%"}, "Tauc gap": {"bar": "missed, with an error in a change of 23%, against a bar of 9% and 39% for predicting no change", "least_change_taken_as_resolved": "26%"}, "mean bond length": {"bar": "missed, with an error in a change of 2.7% among films, against a bar of 2% and 22% for predicting no change", "least_change_taken_as_resolved": "4%"}, "mean coordination number": {"bar": "missed, with an error in a change of 13% (15% among films), against a bar of 10% and 69% for predicting no change", "least_change_taken_as_resolved": "17%"}}}, "atoms_in_the_cell": {"Al": 6, "N": 48, "O": 11, "Si": 37}, "density_g_per_cm3": 3.043, "youngs_modulus_gpa": 211.599, "mean_coordination": 4.093, "mean_bond_length_angstrom": 1.752, "formation_energy_ev_per_atom": -1.387, "bulk_modulus_gpa": 152.168, "shear_modulus_gpa": 83.422, "failures": [], "structure_from_the_learned_potential": {"cubic_cell_side_angstrom": 10.39, "positions_angstrom": {"Al": [[0.696, 7.632, 1.848], [5.58, 6.946, 4.228], [2.359, 0.419, 4.339], [5.87, 7.253, 7.635], [6.58, 1.92, 3.663], [1.001, 0.244, 1.701]], "N": [[10.386, 9.18, 1.306], [6.256, 10.164, 5.522], [7.771, 3.774, 8.846], [6.833, 8.859, 7.889], [10.065, 2.148, 5.35], [4.844, 9.129, 1.78], [2.752, 3.574, 1.152], [1.675, 1.082, 0.199], [7.489, 3.451, 6.269], [5.952, 0.832, 2.352], [5.53, 4.544, 0.333], [7.802, 6.21, 6.967], [9.628, 0.552, 9.674], [10.191, 1.51, 2.42], [4.071, 6.872, 0.557], [5.133, 2.436, 4.83], [0.588, 10.125, 4.377], [0.552, 9.938, 7.176], [5.818, 10.212, 9.907], [8.197, 2.825, 3.706], [5.933, 5.23, 4.742], [3.082, 9.13, 6.367], [5.51, 1.753, 7.671], [9.276, 5.099, 5.0], [5.661, 5.28, 7.535], [9.129, 5.721, 9.591], [0.086, 4.155, 2.651], [0.196, 3.475, 0.027], [8.6, 9.465, 5.889], [7.666, 8.928, 0.724], [4.014, 7.511, 8.387], [6.793, 6.137, 1.749], [8.181, 3.618, 1.172], [3.359, 4.902, 9.147], [4.255, 2.109, 10.247], [6.544, 6.904, 9.465], [2.537, 1.389, 6.082], [0.264, 6.222, 7.298], [2.89, 0.952, 2.449], [9.549, 6.802, 2.569], [3.01, 5.982, 6.532], [3.957, 9.961, 4.206], [5.093, 7.712, 5.894], [8.131, 1.066, 7.541], [3.989, 6.869, 3.291], [1.337, 5.949, 4.415], [0.47, 2.035, 8.031], [7.104, 8.037, 3.655]], "O": [[1.474, 6.839, 9.715], [3.433, 4.335, 3.783], [3.731, 3.538, 6.854], [3.338, 0.33, 8.437], [1.762, 5.823, 1.891], [1.305, 3.964, 6.299], [2.257, 8.406, 2.025], [5.845, 3.546, 2.722], [8.283, 0.233, 3.688], [9.653, 8.22, 9.218], [10.018, 7.632, 5.354]], "Si": [[8.813, 3.393, 5.17], [7.616, 5.585, 8.648], [2.305, 10.371, 7.207], [4.373, 2.183, 6.327], [9.783, 0.681, 7.961], [1.444, 5.55, 6.134], [4.706, 9.358, 5.53], [1.023, 2.413, 6.443], [0.488, 1.872, 9.767], [8.984, 4.065, 10.088], [9.413, 9.387, 0.021], [6.733, 8.742, 9.527], [7.212, 2.524, 7.697], [6.7, 4.988, 6.216], [9.794, 0.973, 3.986], [7.356, 10.075, 6.88], [2.721, 5.764, 3.419], [4.021, 3.837, 10.349], [10.209, 5.557, 3.611], [7.547, 9.431, 4.537], [6.2, 10.007, 1.189], [10.383, 6.741, 8.943], [3.152, 6.61, 9.531], [3.556, 7.563, 6.782], [5.655, 6.246, 0.408], [3.768, 7.854, 1.921], [10.264, 9.227, 5.702], [3.988, 4.948, 7.561], [9.269, 2.954, 2.374], [4.985, 3.974, 4.097], [9.332, 6.379, 6.189], [1.202, 4.235, 1.357], [4.409, 0.114, 2.717], [4.752, 0.957, 9.071], [7.926, 7.335, 2.305], [6.698, 4.359, 1.573], [2.92, 1.869, 0.969]]}}, "structure_relaxed_by_dft": {"cubic_cell_side_angstrom": 10.38, "positions_angstrom": {"Al": [[0.698, 7.622, 1.849], [5.579, 6.946, 4.228], [2.35, 0.402, 4.328], [5.873, 7.248, 7.623], [6.576, 1.935, 3.63], [1.004, 0.236, 1.706]], "N": [[10.374, 9.168, 1.306], [6.242, 10.146, 5.533], [7.765, 3.758, 8.845], [6.87, 8.833, 7.884], [10.051, 2.138, 5.342], [4.817, 9.131, 1.764], [2.747, 3.572, 1.154], [1.677, 1.082, 0.204], [7.488, 3.44, 6.272], [5.943, 0.831, 2.343], [5.53, 4.537, 0.321], [7.797, 6.2, 6.965], [9.618, 0.556, 9.667], [10.184, 1.508, 2.419], [4.062, 6.855, 0.564], [5.145, 2.436, 4.822], [0.589, 10.104, 4.363], [0.55, 9.926, 7.168], [5.814, 10.196, 9.882], [8.185, 2.835, 3.695], [5.939, 5.226, 4.733], [3.059, 9.113, 6.356], [5.504, 1.748, 7.663], [9.268, 5.091, 5.001], [5.661, 5.274, 7.532], [9.123, 5.708, 9.562], [0.087, 4.154, 2.652], [0.205, 3.478, 0.034], [8.597, 9.484, 5.862], [7.647, 8.916, 0.73], [4.013, 7.5, 8.38], [6.796, 6.13, 1.738], [8.177, 3.611, 1.166], [3.352, 4.894, 9.142], [4.252, 2.104, 10.241], [6.542, 6.902, 9.459], [2.528, 1.384, 6.064], [0.268, 6.223, 7.289], [2.877, 0.954, 2.464], [9.535, 6.8, 2.562], [3.015, 5.967, 6.527], [3.954, 9.946, 4.206], [5.086, 7.705, 5.901], [8.125, 1.061, 7.535], [3.993, 6.866, 3.29], [1.336, 5.946, 4.417], [0.477, 2.032, 8.021], [7.081, 8.042, 3.647]], "O": [[1.473, 6.837, 9.704], [3.434, 4.337, 3.777], [3.726, 3.519, 6.859], [3.332, 0.33, 8.424], [1.756, 5.831, 1.898], [1.296, 3.962, 6.294], [2.251, 8.405, 2.041], [5.832, 3.548, 2.709], [8.26, 0.253, 3.672], [9.638, 8.224, 9.203], [9.991, 7.626, 5.35]], "Si": [[8.8, 3.387, 5.164], [7.594, 5.57, 8.638], [2.295, 10.357, 7.198], [4.379, 2.176, 6.312], [9.775, 0.678, 7.956], [1.446, 5.547, 6.13], [4.695, 9.345, 5.53], [1.02, 2.409, 6.431], [0.493, 1.873, 9.756], [8.981, 4.061, 10.074], [9.403, 9.384, 0.026], [6.734, 8.721, 9.52], [7.204, 2.512, 7.696], [6.699, 4.976, 6.209], [9.785, 0.967, 3.982], [7.355, 10.061, 6.873], [2.72, 5.768, 3.422], [4.016, 3.833, 10.345], [10.195, 5.56, 3.608], [7.526, 9.438, 4.526], [6.181, 9.995, 1.177], [10.369, 6.743, 8.932], [3.145, 6.603, 9.526], [3.547, 7.552, 6.782], [5.647, 6.24, 0.407], [3.76, 7.848, 1.92], [10.255, 9.219, 5.693], [3.986, 4.931, 7.558], [9.264, 2.95, 2.369], [4.985, 3.973, 4.095], [9.323, 6.368, 6.186], [1.199, 4.232, 1.364], [4.4, 0.117, 2.719], [4.747, 0.956, 9.061], [7.916, 7.343, 2.297], [6.696, 4.356, 1.562], [2.918, 1.866, 0.977]]}}, "run_times": ["melt and quench on the learned potential PET-MAD-S 1.6 (with VASP's single points, to correct its pressure), 6 runs (100 to 102 atoms): 3,208 to 9,278 s each on 4 vCPUs (AMD EPYC, Intel Xeon).", "r²SCAN+rVV10 relaxation in VASP, 6 runs (100 to 102 atoms): 159 to 345 s each on 16 vCPUs (AMD EPYC, Intel Xeon).", "r²SCAN response to a field in VASP, 4 runs (100 to 102 atoms): 325 to 932 s each on 16 vCPUs (AMD EPYC, Intel Xeon).", "r²SCAN+rVV10 force constants in VASP, 4 runs (100 to 102 atoms): 298 to 565 s each on 16 vCPUs (AMD EPYC, Intel Xeon).", "r²SCAN+rVV10 elastic constants in VASP, 6 runs (100 to 102 atoms): 442 to 2,869 s each on 16 vCPUs (AMD EPYC, Intel Xeon).", "HSE06 levels in VASP, 4 runs (100 to 102 atoms): 81 to 177 s each on 16 vCPUs (AMD EPYC, Intel Xeon).", "r²SCAN optical spectrum in VASP, 4 runs (100 to 102 atoms): 321 to 659 s each on 16 vCPUs (AMD EPYC, Intel Xeon)."]}